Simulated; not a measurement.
{"formula": "Na2CdSnSe2S2", "space_group": "C2", "property": "electric field gradients and quadrupole couplings", "method": {"name": "r²SCAN+rVV10", "program": "dft", "known_error": "In our tests on 74 crystals, 83 quadrupole couplings of various elements lay typically 10% from the measured ones, and within 25% four times in five, though small ones can be far off."}, "notes": ["The gradients are for atoms at rest. Vzz is the tensor's principal value of largest size. A coupling is the size of eQVzz/h, for the isotope's tabulated quadrupole moment Q (Stone, IAEA, INDC(NDS)-0833, 2021). A site's number counts its element's sites in the structure's order.", "Spin–orbit coupling is left out, which can move the gradients at and beside Sn. In our tests it moved some heavy elements' by next to nothing, and Bi's in Bi₂Se₃ by over half.", "The remaining notes are on the crystal's structure and ground state.", "The gap in r²SCAN+rVV10 is typically 20 to 30% too narrow, by our tests."], "caution": "Some of these results are doubtful; see the notes after them.", "structure": {"cell": {"a": 8.582, "b": 8.531, "c": 6.788, "beta": 128.41}, "sites": [["Na", "2a", 0, 0, 0], ["Na", "2b", 0, 0.2027, 0.5], ["Cd", "2a", 0, 0.458, 0], ["Sn", "2b", 0, 0.6536, 0.5], ["Se", "4c", 0.2189, 0.7623, 0.9426], ["S", "4c", 0.2161, 0.4888, 0.4759]], "relaxed_in": "r²SCAN+rVV10", "starting_structure": "a calculated one from the Open Quantum Materials Database"}, "values": {"sites": {"Na1": {"Vzz_1e21_V_per_m2": -0.24, "asymmetry": 0.14, "Vzz_axis": "at 13° to its shortest bond (to S)", "isotope": "23Na", "quadrupole_coupling_size_MHz": 0.594, "highest_NQR_line_MHz": 0.298}, "Na2": {"Vzz_1e21_V_per_m2": -0.41, "asymmetry": 0.89, "Vzz_axis": "at 38° to its shortest bond (to S)", "isotope": "23Na", "quadrupole_coupling_size_MHz": 1.02, "highest_NQR_line_MHz": 0.575}, "Cd": {"Vzz_1e21_V_per_m2": -12.1, "asymmetry": 0.46}, "Sn": {"Vzz_1e21_V_per_m2": 6.9, "asymmetry": 0.38}, "Se": {"Vzz_1e21_V_per_m2": 32.9, "asymmetry": 0.43}, "S": {"Vzz_1e21_V_per_m2": 10.4, "asymmetry": 0.64, "isotope": "33S", "quadrupole_coupling_size_MHz": 17.4, "highest_NQR_line_MHz": 9.3}}}, "ground_state": {"method": "r²SCAN+rVV10", "program": "dft", "energy_above_hull_meV_per_atom": 36, "magnetic_order": "none"}, "notes_on_the_results": {"notes": ["Where the asymmetry is near 1, Vzz's sign and axis say little.", "The remaining notes are on the crystal's structure and ground state.", "The crystal's relaxation moved far from the starting structure."]}, "run_times": {"this_property": ["r²SCAN+rVV10 single point with electric field gradients (8 atoms, 200 k-points): 47 s on 4 vCPUs (Intel Xeon)."]}}